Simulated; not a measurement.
{"formula": "K4PdP2S8", "space_group": "P-1", "property": "orbital make-up of the electronic states", "method": {"name": "r²SCAN+rVV10, with Löwdin's projections of the states", "program": "our DFT code", "known_error": "In our tests on 61 crystals, our DFT code and VASP agreed within 0.05 eV on a centre and 1 point on a share nine times in ten, but another choice of orbitals often changes a share by 10 to 60% of itself, and typically moves a centre by 0.1 eV, or by 0.3 for an early metal's d and 0.7 for a metal's p."}, "notes": ["Our DFT code projects the states on free atoms' orbitals, made orthogonal by Löwdin's method, and our own script averages over energy, so counts and shares are approximate.", "A shell's centre is the mean energy of the middle 80% of its filled states, over all its element's atoms, and its marks are the means around their 10% and 90% points. Its count includes its share of the bonds, so a formally empty shell has one too.", "Energies are from the valence-band top, and states are counted down to −12 eV, or −17 for K 3p, P 3p and S 3p. A shell may have gaps between its marks, so its centre is a mean and needn't be a level. Weight in a distant band can pull a mark far out, and the centre too.", "The shares of the highest filled and the lowest empty state are means over any states that are degenerate with them. Those within 0.3 eV can differ, since a flatter band nearby can outweigh that state.", "The rest of the states lies in shells that aren't named, such as most elements' outer s, or in no orbital, as between the atoms. Most metals' empty p shells aren't projected on, so their neighbours' counts and shares take in part of that weight.", "The remaining notes are on the crystal's structure and ground state.", "The gap in r²SCAN+rVV10 is typically 20 to 30% too narrow, by our tests."], "structure": {"cell": {"a": 6.335, "b": 6.812, "c": 8.939, "alpha": 88.46, "beta": 81.84, "gamma": 84.4}, "sites": [["K", "2i", 0.2486, 0.7848, 0.5289], ["K", "2i", 0.2962, 0.3341, 0.1409], ["Pd", "1a", 0, 0, 0], ["P", "2i", 0.1728, 0.2719, 0.7371], ["S", "2i", 0.1369, 0.8074, 0.1923], ["S", "2i", 0.2177, 0.533, 0.8214], ["S", "2i", 0.2446, 0.2629, 0.5098], ["S", "2i", 0.3289, 0.041, 0.8492]], "relaxed_in": "r²SCAN+rVV10", "starting_structure": "a calculated one from the Materials Project"}, "values": {"filled_shells": {"K 3p": {"electrons_per_atom": 6.0, "centre_eV": -12.99, "lower_mark_eV": -13.3, "upper_mark_eV": -12.6}, "Pd 4d": {"electrons_per_atom": 8.9, "centre_eV": -2.14, "lower_mark_eV": -4.6, "upper_mark_eV": -0.4}, "P 3p": {"electrons_per_atom": 2.8, "centre_eV": null, "lower_mark_eV": null, "upper_mark_eV": -4.0}, "S 3p": {"electrons_per_atom": 4.7, "centre_eV": -2.28, "lower_mark_eV": -5.6, "upper_mark_eV": -0.4}}, "shares_within_0.3_eV_of_the_valence_band_top_percent": {"S 3p": 73, "Pd 4d": 25, "the rest": 2}, "shares_within_0.3_eV_of_the_conduction_band_bottom_percent": {"S 3p": 54, "Pd 4d": 32, "P 3p": 2, "the rest": 12}, "shares_of_the_highest_filled_state_percent": {"S 3p": 76, "Pd 4d": 22, "the rest": 2}, "shares_of_the_lowest_empty_state_percent": {"S 3p": 51, "Pd 4d": 32, "P 3p": 3, "the rest": 14}}, "ground_state": {"method": "r²SCAN+rVV10", "program": "our DFT code", "energy_above_hull_meV_per_atom": 0, "magnetic_order": "none"}, "notes_on_the_results": {"notes": ["Part of P 3p lies far down, among the s bands, which pull its lower mark down to −13.0 eV, and can pull its centre too, which comes out at −7.60 eV, so neither is given as a value.", "The highest energy at which K 3p holds most of the states is −12.72 eV, with no empty range between that and the next filled states."]}, "run_times": {"this_property": ["Our DFT code, r²SCAN+rVV10 single point with density of states (15 atoms, 48 k-points, 504-point k-mesh for the density of states): 41 s on 16 vCPUs (AMD EPYC)."]}}